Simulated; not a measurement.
{"material": "amorphous AlN", "defect": "Al vacancy", "method": "These results are calculated by density functional theory, in the hybrid HSE06 unless a key names another functional. The film is modelled by 6 periodic cells, with no surface, which were chosen from 12 for a low energy and a wide gap. First the learned potential PET-MAD-S 1.6 quenched them from the melt at about 100 K/ps, with springs to keep hot anions from pairing. r²SCAN then aged each by keeping whichever of over 100 local disturbances lowered it, and r²SCAN+rVV10 relaxed it to zero stress. Plain r²SCAN then relaxed its atoms once more. Each site is a random Al atom of a cell. The film only relaxes about the defect, and isn't melted or annealed with it. The search can move the defect by a bond or more, and to another place at each charge. Our plane-wave PAW DFT code relaxed each charge at fixed volume and spin, first in r²SCAN (500 eV) from distorted starts and from the neighbouring charges' structures, and then in HSE06 (450 eV) from the best of those, at the k-point (¼, ¼, ¼), with Γ too for the band edges. Spin–orbit coupling and zero-point motion are left out. Charged cells have Kumagai and Oba's correction, and vertical levels that of Gake et al., both in our own code, with the film's dielectric constants from perturbation theory in r²SCAN, at Γ in one to three of its cells.", "known_error": "In our tests, mostly on vacancies, H and main-group guests in oxides and nitrides, a site's thermodynamic level in HSE06 moved by 0.05 eV in VASP at the same structures (root mean square), by 0.2 in a cell four times as large, and by 0.2 with 60% more starts, which moved a mean of six sites by 0.1. Most hardly moved, and a few by 1 eV or more. Those starts moved HSE06's vertical levels by 0.4 eV, and formation energies in both HSE06 and r²SCAN by 0.2, apart from two sites in Si₃N₄. Where we compared them, HSE06's gaps of such cells lay from about 1.5 eV under measured ones (SiO₂ and AlN) to about 1 over (Nb₂O₅), so whether a level near an edge is in a real film's gap isn't settled.", "check_against_measurements": "We found no measured level of an identified defect in an amorphous nitride. In HSE06, eleven vertical levels in amorphous oxides were 0.9 eV from measured absorption, photoemission and detrapping energies (root mean square), which misses our bar of 0.6, though an absorption also has the attraction that these leave out. The error in a change was 1.2 eV, against 2.1 for predicting none. HSE06's thermodynamic levels in two silicate glasses failed against redox potentials in melts: under 80% of pairs were in order, and changes were worse than predicting none. A melt compensates each charge and these cells don't, and the errors follow the defect's charge, by about 1 eV for each unit.", "definitions": "A level is the Fermi level at which two relaxed charges are equal in energy, whatever barrier lies between them. A vertical level keeps the atoms of its first charge, and has no attraction between electron and hole. Each method's edges are its own highest filled and lowest empty levels of the same cell with nothing added. They can be tail states, and they and the film's own traps can lie on the miscoordinated atoms that a fast quench leaves. U is the level at which a charge gains an electron less that at which it loses one. It is given only at sites where every carrier is on or beside the defect, so its mean needn't be the difference of the mean levels. A carrier counts as spread if under about half of it lies in a sphere of 15 atoms' volume. So small a cell can't hold a shallow, hydrogen-like state. A state with no unpaired electron is spin-restricted. Each method has its own state of each charge, which is the lowest that it found, except that one with a spread carrier has to be 0.7 eV lower to count, and one with a carrier trapped elsewhere 0.5 eV. Charges that weren't tried can be lower, as the film itself can trap further carriers. A bond is any contact within 0.45 Å of the covalent radii's sum that no third atom bridges at over 80°. Formation energies have the Fermi level at the method's own valence edge, and exchange atoms with fcc Al. They leave out what the glass itself gained, where undoing the defect shows a gain. An atom's spin or share is that in its Voronoi cell.", "charges_tried": ["−1", "−2", "−3"], "site": "2 of 6", "place_angstrom": [4.84, 2.05, 5.24], "bonds_of_the_Al_that_was_there_in_r2scan": "N at 1.79, N at 1.86, N at 1.98, N at 2.03 Å", "the_host_cells_atoms_by_number_of_bonds_in_r2scan": {"Al": {"4": 53, "5": 1}, "N": {"3": 3, "4": 47, "5": 4}}, "structure_before_relaxing_made_from_the_r2scan_host": {"lattice_angstrom": [[10.742, 0.172, 0.075], [0.171, 10.471, 0.019], [0.075, 0.019, 10.5]], "positions_angstrom": {"Al1": [9.69, 9.72, 7.01], "Al2": [7.96, 9.55, 8.85], "Al3": [1.44, 8.72, 1.85], "Al4": [10.16, 3.33, 4.6], "Al5": [1.28, 1.57, 2.38], "Al6": [2.78, 4.2, 3.59], "Al7": [6.83, 9.28, 5.99], "Al8": [10.4, 0.65, 5.07], "Al9": [3.72, 4.51, 6.25], "Al10": [6.94, 7.58, 0.32], "Al11": [8.0, 5.12, 9.97], "Al12": [9.15, 7.67, 5.15], "Al13": [3.3, 7.26, 6.69], "Al14": [6.4, 3.87, 7.47], "Al15": [8.23, 5.8, 2.76], "Al16": [6.17, 9.57, 2.76], "Al17": [10.28, 2.61, 10.4], "Al18": [5.05, 0.64, 0.09], "Al19": [1.23, 2.84, 7.43], "Al20": [0.98, 8.17, 5.29], "Al21": [10.29, 7.04, 7.98], "Al22": [7.89, 0.33, 0.85], "Al23": [9.66, 4.16, 7.92], "Al24": [7.35, 6.65, 7.87], "Al25": [6.03, 6.6, 5.17], "Al26": [0.75, 3.98, 2.06], "Al27": [9.0, 8.18, 1.91], "Al28": [2.38, 1.64, 5.2], "Al29": [8.74, 3.0, 1.98], "Al30": [2.7, 0.1, 10.37], "Al31": [10.61, 9.78, 9.91], "Al32": [7.98, 2.14, 9.49], "Al33": [5.94, 2.25, 2.35], "Al34": [1.61, 10.34, 7.5], "Al35": [5.25, 5.43, 2.08], "Al36": [3.67, 3.27, 0.72], "Al37": [10.5, 6.81, 0.25], "Al38": [5.08, 8.67, 8.66], "Al39": [6.81, 4.18, 4.36], "Al40": [0.39, 6.34, 3.15], "Al41": [6.09, 0.75, 7.74], "Al42": [3.8, 10.45, 2.84], "Al43": [4.26, 8.19, 0.99], "Al44": [1.86, 4.78, 9.13], "Al45": [0.87, 5.23, 5.67], "Al46": [8.82, 1.64, 6.78], "Al47": [7.56, 1.15, 4.05], "Al48": [3.49, 7.35, 3.75], "Al49": [4.03, 9.53, 5.79], "Al50": [2.53, 5.95, 1.22], "Al51": [3.65, 2.29, 8.17], "Al52": [4.74, 5.85, 9.6], "Al53": [2.29, 7.85, 9.4], "N54": [0.79, 4.61, 3.87], "N55": [3.53, 5.72, 2.81], "N56": [0.39, 3.41, 9.02], "N57": [9.34, 7.14, 3.39], "N58": [7.48, 7.48, 6.11], "N59": [5.32, 9.75, 7.14], "N60": [4.55, 7.74, 5.32], "N61": [1.57, 7.81, 3.53], "N62": [0.93, 6.51, 9.1], "N63": [2.83, 3.93, 7.79], "N64": [2.39, 3.09, 2.1], "N65": [3.68, 1.76, 9.99], "N66": [10.7, 3.88, 6.39], "N67": [8.13, 2.98, 7.82], "N68": [7.93, 10.48, 7.16], "N69": [1.64, 9.71, 9.27], "N70": [3.88, 7.24, 8.48], "N71": [10.51, 8.65, 0.97], "N72": [5.34, 3.69, 1.46], "N73": [2.52, 7.71, 0.72], "N74": [2.37, 1.4, 7.1], "N75": [3.26, 4.91, 10.36], "N76": [5.11, 0.66, 1.93], "N77": [10.51, 0.79, 7.04], "N78": [9.68, 8.77, 8.57], "N79": [5.3, 2.29, 7.2], "N80": [2.29, 8.91, 6.43], "N81": [6.5, 5.85, 3.45], "N82": [7.02, 9.94, 4.32], "N83": [5.84, 4.86, 5.97], "N84": [10.11, 9.33, 5.25], "N85": [6.37, 5.2, 8.84], "N86": [0.86, 1.57, 4.19], "N87": [4.47, 8.69, 2.73], "N88": [8.46, 3.47, 0.13], "N89": [6.22, 2.47, 4.19], "N90": [2.58, 5.88, 5.79], "N91": [8.96, 5.8, 8.41], "N92": [6.87, 8.1, 9.02], "N93": [9.37, 0.86, 10.11], "N94": [3.4, 3.2, 4.99], "N95": [10.62, 6.93, 6.13], "N96": [10.56, 2.64, 1.69], "N97": [3.75, 0.51, 4.64], "N98": [8.46, 6.46, 0.81], "N99": [8.97, 1.82, 4.99], "N100": [5.36, 6.72, 0.66], "N101": [0.66, 5.66, 1.41], "N102": [6.74, 0.72, 9.64], "N103": [7.73, 1.5, 2.19], "N104": [7.48, 9.09, 1.38], "N105": [2.2, 10.48, 1.74], "N106": [8.65, 4.13, 3.47], "N107": [4.48, 9.54, 10.19]}}, "gap_in_hse06_ev": 3.49, "gap_in_r2scan_ev": 2.74, "levels": [{"charges": "−1/−2", "above_valence_edge_in_hse06_ev": 1.02, "below_conduction_edge_in_hse06_ev": 2.47, "above_valence_edge_in_r2scan_ev": 0.49}, {"charges": "−2/−3", "above_valence_edge_in_hse06_ev": 2.06, "below_conduction_edge_in_hse06_ev": 1.43, "above_valence_edge_in_r2scan_ev": 1.54}], "vertical_levels": [{"from_charge": "−1", "to_charge": "−2", "above_valence_edge_in_hse06_ev": 2.01, "below_conduction_edge_in_hse06_ev": 1.48}, {"from_charge": "−2", "to_charge": "−3", "above_valence_edge_in_hse06_ev": 2.87, "below_conduction_edge_in_hse06_ev": 0.62}, {"from_charge": "−3", "to_charge": "−2", "above_valence_edge_in_hse06_ev": 1.26, "below_conduction_edge_in_hse06_ev": 2.22}], "u_by_charge_in_hse06_ev": {"−2": 1.04}, "states_in_hse06": [{"charge": "−1", "unpaired_electrons": 2, "carriers": "on or beside the defect", "lowest_of_the_charges_tried_at_fermi_levels": "below 1.02 eV", "formation_energy_in_r2scan_ev": 7.46, "correction_included_in_hse06_ev": 0.23, "Al_atoms_that_moved_over_1.2_angstrom_and_may_have_moved_the_defect": 1, "atoms_with_most_spin": [{"atom": "N89", "spin": 0.83, "from_where_the_vacancy_was_made_angstrom": 1.8, "bonds": "Al at 1.79, Al at 1.87, Al at 1.91 Å"}, {"atom": "N97", "spin": 0.79, "from_where_the_vacancy_was_made_angstrom": 2.3, "bonds": "Al at 1.84, Al at 1.84, Al at 1.85 Å"}], "other_minima": [{"uncorrected_energy_over_this_in_hse06_ev": -0.15, "unpaired_electrons": 2, "carriers": "some trapped elsewhere in the film"}, {"uncorrected_energy_over_this_in_hse06_ev": 0.82, "unpaired_electrons": 0}], "unpaired_electrons_tried_in_either_method": [0, 2], "starts": {"HSE06": 3, "r²SCAN": 26}, "largest_force_ev_per_angstrom": 0.03, "relaxed_positions_of_atoms_that_moved_over_0.15_angstrom": {"Al2": [8.16, 9.8, 8.96], "Al6": [2.66, 4.23, 3.5], "Al9": [3.58, 4.56, 6.31], "Al14": [6.38, 4.07, 7.47], "Al15": [8.21, 5.63, 2.92], "Al17": [10.05, 2.37, 10.18], "Al19": [1.14, 2.7, 7.38], "Al24": [7.47, 6.82, 7.97], "Al26": [0.4, 3.93, 2.08], "Al28": [2.69, 1.81, 5.15], "Al29": [8.78, 2.89, 1.84], "Al31": [10.66, 9.63, 9.91], "Al32": [7.2, 2.57, 9.36], "Al39": [5.47, 4.04, 4.54], "Al42": [3.74, 10.32, 2.71], "N64": [2.24, 3.15, 2.05], "N65": [3.55, 1.72, 10.07], "N67": [8.1, 3.14, 7.74], "N74": [2.53, 1.41, 7.04], "N77": [10.6, 0.92, 7.04], "N79": [5.53, 2.52, 8.05], "N81": [6.41, 5.57, 3.58], "N83": [5.49, 4.98, 6.14], "N85": [6.46, 5.35, 8.86], "N86": [1.0, 1.66, 4.2], "N88": [8.3, 3.39, 0.03], "N92": [6.97, 8.28, 9.06], "N93": [9.29, 0.55, 10.05], "N94": [3.64, 3.39, 4.83], "N96": [10.54, 2.42, 1.44], "N97": [3.53, 0.31, 4.48], "N106": [9.24, 4.14, 3.07]}}, {"charge": "−2", "unpaired_electrons": 1, "carriers": "on or beside the defect", "lowest_of_the_charges_tried_at_fermi_levels": "above 1.02 eV and below 2.06 eV", "formation_energy_in_r2scan_ev": 7.96, "correction_included_in_hse06_ev": 0.91, "Al_atoms_that_moved_over_1.2_angstrom_and_may_have_moved_the_defect": 1, "atoms_with_most_spin": [{"atom": "N89", "spin": 0.8, "from_where_the_vacancy_was_made_angstrom": 1.7, "bonds": "Al at 1.78, Al at 1.87, Al at 1.89 Å"}], "unpaired_electrons_tried_in_either_method": [1], "starts": {"HSE06": 3, "r²SCAN": 15}, "largest_force_ev_per_angstrom": 0.024, "relaxed_positions_of_atoms_that_moved_over_0.15_angstrom": {"Al9": [3.52, 4.65, 6.35], "Al14": [6.37, 3.95, 7.6], "Al15": [8.28, 5.67, 2.91], "Al25": [6.03, 6.39, 5.13], "Al26": [0.47, 3.96, 2.17], "Al28": [2.55, 1.67, 5.16], "Al29": [8.84, 2.89, 1.88], "Al39": [5.16, 3.03, 5.48], "N54": [0.9, 4.69, 3.93], "N79": [5.32, 2.39, 7.34], "N82": [7.1, 9.81, 4.29], "N83": [5.51, 4.81, 6.14], "N89": [6.16, 2.2, 4.26], "N90": [2.45, 6.01, 5.92], "N93": [9.27, 0.77, 10.04], "N96": [10.63, 2.45, 1.53], "N97": [3.57, 0.35, 4.5], "N106": [9.27, 4.15, 3.1]}}, {"charge": "−3", "unpaired_electrons": 0, "lowest_of_the_charges_tried_at_fermi_levels": "above 2.06 eV", "formation_energy_in_r2scan_ev": 9.5, "correction_included_in_hse06_ev": 2.0, "Al_atoms_that_moved_over_1.2_angstrom_and_may_have_moved_the_defect": 1, "unpaired_electrons_tried_in_either_method": [0], "starts": {"HSE06": 1, "r²SCAN": 7}, "largest_force_ev_per_angstrom": 0.008, "relaxed_positions_of_atoms_that_moved_over_0.15_angstrom": {"Al9": [3.53, 4.63, 6.35], "Al14": [6.36, 3.96, 7.59], "Al15": [8.27, 5.67, 2.94], "Al25": [6.02, 6.4, 5.14], "Al26": [0.45, 3.96, 2.17], "Al28": [2.56, 1.66, 5.16], "Al29": [8.82, 2.88, 1.89], "Al39": [5.21, 3.06, 5.41], "N54": [0.9, 4.7, 3.93], "N79": [5.32, 2.41, 7.35], "N82": [7.14, 9.8, 4.29], "N83": [5.49, 4.85, 6.16], "N89": [6.22, 2.31, 4.25], "N90": [2.44, 5.99, 5.94], "N93": [9.27, 0.77, 10.03], "N96": [10.63, 2.45, 1.53], "N97": [3.47, 0.28, 4.49], "N106": [9.28, 4.15, 3.1]}}]}